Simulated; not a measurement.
{"formula": "Na3Y3MoO8", "space_group": "C2/m", "property": "band gap", "method": {"name": "HSE06, without phonons or spin–orbit coupling", "program": "dft", "known_error": "In our one test on a magnet of a 4d or 5d metal HSE06's gap was about 2 eV wider than the measured one, and in 44 magnetic insulators of 3d metals it missed by 0.7 eV on average."}, "notes": ["Whether the gap is direct is judged in the zone of the magnetic cell, which is twice as large as the crystal's primitive cell and folds its bands.", "An atomic sphere holds only a third to three quarters of a 4d or 5d ion's spin.", "The remaining notes are on the crystal's structure and ground state.", "The gap in r²SCAN+U may be too narrow, but a U on Mo or W can also open a gap in a crystal that is really a metal.", "r²SCAN+U can choose the wrong magnetic order, or give one to a crystal that really has none.", "With a U, an order of the d orbitals can distort a crystal far more than it really does."], "caution": "Some of these results are doubtful; see the notes after them.", "values": {"band_gap_eV": 1.85, "gap_type": "indirect, but nearly direct", "least_direct_gap_eV": 1.87, "sizes_of_the_largest_moments_within_atomic_spheres_μB": {"Mo": 1.12}}, "structure": {"cell": {"a": 11.633, "b": 6.666, "c": 6.672, "beta": 124.95}, "sites": [["Na", "2a", 0, 0, 0], ["Na", "4f", 0.25, 0.25, 0.5], ["Y", "2d", 0, 0.5, 0.5], ["Y", "4e", 0.25, 0.25, 0], ["Mo", "2c", 0, 0, 0.5], ["O", "4i", 0.2241, 0, 0.7461], ["O", "4i", 0.2645, 0, 0.2405], ["O", "8j", 0.0102, 0.2263, 0.7179]], "relaxed_in": "r²SCAN+U (U = 2.7 eV on Mo)", "starting_structure": "a calculated one from the Alexandria database"}, "ground_state": {"method": "r²SCAN+U", "program": "dft", "energy_above_hull_meV_per_atom": 69, "band_gap_eV": 1.65, "magnetic_order": "antiferromagnetic"}, "notes_on_the_results": {"notes": ["HSE06 can hold up moments and open a false gap in a compound of a 4d or 5d metal that is really a metal, as many ruthenates and molybdates are.", "The remaining notes are on the crystal's structure and ground state.", "The crystal's structure is within 0.1 Å of space group R-3m.", "The crystal's relaxation began in space group R-3m with 15 atoms in the primitive cell, and didn't keep that symmetry."]}, "run_times": {"this_property": ["HSE06 single point with band energies, 2 runs (30 atoms, 18 k-points, bands at 6 k-points, spin-polarised): 2.4 to 2.5 min each on 16 vCPUs (Intel Xeon).", "PBEsol+U single point, 2 runs (30 atoms, 8 k-points, spin-polarised): 15 to 23 s each on 4 vCPUs (Intel Xeon).", "PBEsol+U search for the lowest filling of the orbitals (30 atoms, 8 k-points, spin-polarised, light settings): 1.8 min on 4 vCPUs (Intel Xeon).", "Together these used 88 vCPU-minutes."]}}